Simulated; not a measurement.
{"formula": "Cs3Li2Br5", "space_group": "Imm2", "property": "electric field gradients and quadrupole couplings", "method": {"name": "r²SCAN+rVV10", "program": "dft", "known_error": "In our tests on 74 crystals, 83 quadrupole couplings of various elements lay typically 10% from the measured ones, and within 25% four times in five, though small ones can be far off."}, "notes": ["The gradients are for atoms at rest. Vzz is the tensor's principal value of largest size. A coupling is the size of eQVzz/h, for the isotope's tabulated quadrupole moment Q (Stone, IAEA, INDC(NDS)-0833, 2021). A site's number counts its element's sites in the structure's order.", "The remaining notes are on the crystal's structure and ground state.", "The gap of a halide in r²SCAN+rVV10 is typically 25 to 35% too narrow, by our tests."], "caution": "Some of these results are doubtful; see the notes after them.", "values": {"sites": {"Cs1": {"Vzz_1e21_V_per_m2": -0.56, "asymmetry": 0.72, "isotope": "133Cs", "quadrupole_coupling_size_MHz": 0.047, "highest_NQR_line_MHz": 0.009}, "Cs2": {"Vzz_1e21_V_per_m2": -0.62, "asymmetry": 0.83, "isotope": "133Cs", "quadrupole_coupling_size_MHz": 0.052, "highest_NQR_line_MHz": 0.01}, "Li": {"Vzz_1e21_V_per_m2": 0.047, "asymmetry": 0.59, "isotope": "7Li", "quadrupole_coupling_size_MHz": 0.046, "highest_NQR_line_MHz": 0.024}, "Br1": {"Vzz_1e21_V_per_m2": 0.58, "asymmetry": 0.25, "Vzz_axis": "along a", "isotope": "79Br", "quadrupole_coupling_size_MHz": 4.34, "highest_NQR_line_MHz": 2.19}, "Br2": {"Vzz_1e21_V_per_m2": -3.95, "asymmetry": 0.79, "Vzz_axis": "at 88° to its shortest bond (to Li)", "isotope": "79Br", "quadrupole_coupling_size_MHz": 29.5, "highest_NQR_line_MHz": 16.2}, "Br3": {"Vzz_1e21_V_per_m2": 3.59, "asymmetry": 0.38, "Vzz_axis": "along b (towards a neighbouring Li)", "isotope": "79Br", "quadrupole_coupling_size_MHz": 26.8, "highest_NQR_line_MHz": 13.7}}}, "structure": {"cell": {"a": 4.355, "b": 25.077, "c": 6.039}, "sites": [["Cs", "2a", 0, 0, 0], ["Cs", "4d", 0, 0.1211, 0.4972], ["Li", "4d", 0, 0.2838, 0.4681], ["Br", "2b", 0, 0.5, 0.0012], ["Br", "4d", 0, 0.2637, 0.055], ["Br", "4d", 0, 0.3824, 0.5045]], "relaxed_in": "r²SCAN+rVV10", "starting_structure": "a calculated one from the Alexandria database"}, "ground_state": {"method": "r²SCAN+rVV10", "program": "dft", "energy_above_hull_meV_per_atom": 0, "magnetic_order": "none"}, "notes_on_the_results": {"notes": ["By Löwdin's projections, Br1's p orbital along the axis of Vzz holds 1.81 electrons, and the two across it 1.81 each on average; Br2's p orbital along the axis of Vzz holds 1.90 electrons, and the two across it 1.87 each on average; Br3's p orbital along the axis of Vzz holds 1.84 electrons, and the two across it 1.83 each on average. These counts move charge from anions to cations, so they compare only between sites with like neighbours, and to about 0.03 electron. In our tests an imbalance of under 0.2 electron followed the gradient poorly.", "Where the asymmetry is near 1, Vzz's sign and axis say little."]}, "run_times": {"this_property": ["r²SCAN+rVV10 single point with electric field gradients (10 atoms, 120 k-points): 29 s on 4 vCPUs (Intel Xeon).", "r²SCAN+rVV10 single point (10 atoms, 120 k-points): 33 s on 4 vCPUs (Intel Xeon).", "Together these used 4.1 vCPU-minutes."]}}